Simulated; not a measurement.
{"formula": "Ag2GaAlO4", "space_group": "P-3m1", "property": "point defect", "of": {"defect": "Sr on Ag's site"}, "method": {"name": "HSE06 supercell at one k-point, with the atoms held where r²SCAN left them after a search in PBEsol, and corrected for its size", "program": "VASP 6.6.1, with our DFT code for the band gap and the permittivities, and pydefect 0.10.1 for the correction", "known_error": "Twenty donors' levels were 0.13 eV from measured ones on average, but the eight deeper than 0.1 eV were 0.3 off and the worst 1.2."}, "notes": ["Charges from +1 to −1 were calculated, in a supercell of 96 atoms whose images lie 10.2 Å apart. There, at one mean-value k-point, away from Γ, VASP relaxed seven defect structures with PBEsol, and then, with r²SCAN, the best at each charge that the defect held. A relaxation stops, often at its first step in the second functional, once it is predicted to gain under 4 meV more in the first or 8 meV in the second, and that gain is counted. One that runs out of steps may have up to 50 meV left. The size correction (after Kumagai and Oba) uses a static permittivity of 8.2 to 11.4 by axis.", "Only the nearest neighbours are listed, so longer bonds may be left out.", "The remaining notes are on the crystal's structure and ground state.", "r²SCAN puts Cu's and Ag's filled d levels too high, so such a compound's gap is typically 0.8 to 1.5 eV too narrow, and can close."], "caution": "Some of these results are doubtful; see the notes after them.", "structure": {"cell": {"a": 2.931, "c": 12.349}, "sites": [["Ag", "2d", "1/3", "2/3", 0.253], ["Ga", "1a", 0, 0, 0], ["Al", "1b", 0, 0, 0.5], ["O", "2d", "1/3", "2/3", 0.0827], ["O", "2d", "1/3", "2/3", 0.4238]], "relaxed_in": "r²SCAN", "starting_structure": "a calculated one from the Open Quantum Materials Database"}, "values": {"host_band_gap_eV": 2.42, "stable_charges": [1, 0], "transition_levels": [{"charges": "+1/0", "above_valence_band_eV": 2.37, "below_conduction_band_eV": 0.06, "kind": "shallow donor"}]}, "ground_state": {"method": "r²SCAN", "program": "our DFT code", "energy_above_hull_meV_per_atom": 8, "magnetic_order": "none"}, "notes_on_the_results": {"notes": ["VASP then ran HSE06 on two of the defect's structures and on the perfect cell, with the atoms held. Those are the states that were stable in r²SCAN or might become so, and the hybrid hasn't tested any other charge. The valence-band top is the perfect cell's highest level, moved by r²SCAN's step from its k-point to the true top, and the gap of 2.4 eV is HSE06's by our DFT code.", "As the Fermi level rises through the gap, the defect's charge goes from +1 to 0. (+1/0) is shallow: no deeper state of its electron was found, and a hydrogen-like model with a calculated band mass of 0.42 free-electron masses binds it by roughly 0.055 eV. No negative state was found to be stable in the gap.", "Counting from the valence-band top, the study from r²SCAN's energies, in the same gap, has (+1/0) shallow, about 0.055 eV from the conduction-band bottom by a hydrogen-like model.", "At a charge of +1, it has 2 O at 2.27 Å, where Ag had 2 O at 2.11 Å.", "In HSE06 some of the charge is in a band at a charge of 0, so that state is left out.", "At a charge of −1 the extra electrons spread widely from each of the search's usual starting structures that settled in PBEsol, whose conduction band lies too low. So two distorted starting structures were relaxed again at a k-point where that band lies 0.68 eV higher. None gave a settled structure with those electrons localised in the gap. A DX centre isn't ruled out.", "These further numbers aren't settled. A state at a charge of 0 isn't counted, since some of the charge is in a band. If it is counted, then by HSE06's own states, at +1 and 0, (+1/0) lies 0.28 eV inside the conduction band. The energy of so spread an electron depends on the cell. At its one k-point, the perfect crystal's lowest empty level lies 0.55 eV above the conduction-band bottom, and the electron gains up to 0.12 eV by exchange with itself.", "A shallow level's depth isn't the hybrid's own, since the model takes its mass and permittivity from the study in r²SCAN. HSE06 often makes so wide a gap too narrow, by a few tenths of an eV or, in the widest, by over 2 eV, so levels may lie further from one edge or both than is given, and one just inside the true gap may be missed."]}, "run_times": {"this_property": ["Our DFT code, r²SCAN single point (8 atoms, 128 k-points): 5 s on 4 vCPUs (AMD EPYC).", "Our DFT code, HSE06 single point with band energies (8 atoms, 225 k-points, bands at 3 k-points): 62 s on 16 vCPUs (AMD EPYC).", "Our DFT code, r²SCAN single point with band energies (8 atoms, 225 k-points, bands at 4 k-points): 7 s on 4 vCPUs (AMD EPYC).", "Our DFT code, r²SCAN DFPT Γ-point phonons, permittivity and Born charges with their ground state (8 atoms, 225 k-points, further k-points of its own for the field's response): 18 s on 16 vCPUs (AMD EPYC).", "pydefect, finite-size charge corrections, 7 runs: 2 to 4 s each on 4 vCPUs, summing to 19 s.", "Its runs, timed or not, include those on the perfect crystal, and the semilocal search for the defect's structures."]}}